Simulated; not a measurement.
{"formula": "PtCuAl3", "space_group": "P2_1/m", "property": "electric field gradients and quadrupole couplings", "method": {"name": "r²SCAN", "program": "dft", "known_error": "These runs use's own PAW data, which differ from the ground state's."}, "notes": ["The gradients are for atoms at rest. Vzz is the tensor's principal value of largest size. A coupling is the size of eQVzz/h, for the isotope's tabulated quadrupole moment Q (Stone, IAEA, INDC(NDS)-0833, 2021). A site's number counts its element's sites in the structure's order.", "Spin–orbit coupling is left out, which can move the gradients at and beside Pt. In our tests it moved some heavy elements' by next to nothing, and Bi's in Bi₂Se₃ by over half.", "We haven't compared a gradient at Pt with measurement, so the known error doesn't cover it."], "caution": "Some of these results are doubtful; see the notes after them.", "structure": {"cell": {"a": 5.099, "b": 4.198, "c": 7.155, "beta": 90.03}, "sites": [["Pt", "2e", 0.0007, 0.25, 0.2454], ["Cu", "2e", 0.6803, 0.25, 0.9117], ["Al", "2e", 0.1926, 0.25, 0.9021], ["Al", "2e", 0.4999, 0.25, 0.267], ["Al", "2e", 0.8323, 0.25, 0.5753]], "relaxed_in": "r²SCAN", "starting_structure": "a calculated one from the Alexandria database"}, "values": {"sites": {"Pt": {"Vzz_1e21_V_per_m2": 5.72, "asymmetry": 0.51, "Vzz_axis": "along a (towards a neighbouring Al)"}, "Cu": {"Vzz_1e21_V_per_m2": -1.14, "asymmetry": 0.43, "isotope": "63Cu", "quadrupole_coupling_size_MHz": 6.05, "highest_NQR_line_MHz": 3.12}, "Al1": {"Vzz_1e21_V_per_m2": 1.52, "asymmetry": 0.6, "isotope": "27Al", "quadrupole_coupling_size_MHz": 5.38, "highest_NQR_line_MHz": 1.52}, "Al2": {"Vzz_1e21_V_per_m2": -2.85, "asymmetry": 0.0, "isotope": "27Al", "quadrupole_coupling_size_MHz": 10.1, "highest_NQR_line_MHz": 3.03}, "Al3": {"Vzz_1e21_V_per_m2": -2.37, "asymmetry": 0.94, "isotope": "27Al", "quadrupole_coupling_size_MHz": 8.4, "highest_NQR_line_MHz": 2.24}}}, "ground_state": {"method": "r²SCAN", "program": "dft", "energy_above_hull_meV_per_atom": 88, "magnetic_order": "none"}, "notes_on_the_results": {"notes": ["By Löwdin's projections in the DFT code, Pt's d orbitals hold 9.06 electrons, and dxy + dx²−y² − (dxz + dyz)/2 − dz² is +0.03, with z along the axis of Vzz. These counts move charge from anions to cations, so they compare only between sites with like neighbours, and to about 0.03 electron. A positive imbalance makes Vzz more positive, but uneven p orbitals, which aren't counted, often outweigh it.", "The gradient at Pt is what is left of large parts that cancel.", "At Cu, Al1, Al2 and Al3, a coarser mesh of k-points may change the gradient by up to a quarter, or by 0.04 × 10²¹ V/m² where it is small.", "Where the asymmetry is near 1, Vzz's sign and axis say little."]}, "run_times": {"this_property": ["r²SCAN single point with electric field gradients (10 atoms, 2,464 k-points): 31 s on 16 vCPUs (Intel Xeon).", "r²SCAN single point with electric field gradients on a coarser k-mesh as a check (10 atoms, 1,188 k-points): 86 s on 4 vCPUs (Intel Xeon).", "r²SCAN single point (10 atoms, 560 k-points): 13 s on 16 vCPUs (AMD EPYC).", "Together these used 17 vCPU-minutes."]}}